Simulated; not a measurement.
{"title": "On LaCl₃(10-10), one La atom takes 1 NH₂ in exchange for the surface's halide", "sort": "ligand exchange", "process": "A model of a step in thermal atomic layer etching. Materials and reagents are varied systematically, so this pair needn't be a known or workable etch.", "surface": "LaCl₃(10-10). The reacting atom is one of the top La atoms, chosen for its low coordination. It starts with 8 Cl as neighbours, of which no Cl is terminal.", "notation": "Each energy is that of its equation's right side less the left, so it's negative where energy is released. What isn't in square brackets is a gas.", "series": [{"series": "On chlorides, heavier halides and chlorinated surfaces, a metal atom takes 1 NH₂ in exchange for the surface's halide", "what_changes": "the surface", "here": "LaCl₃(10-10)"}, {"series": "On LaCl₃(10-10), one La atom takes 1 of an anionic ligand in exchange for the surface's halide", "what_changes": "the ligand", "here": "NH₂"}, {"series": "On LaCl₃(10-10), one La atom takes one NH₂ after another", "what_changes": "their number", "here": 1}], "method": {"slab": "The slab was cut from the crystal, at r²SCAN+rVV10's lattice, as a stoichiometric and nonpolar one whose ending the learned potential PET-MAD chose. Both its sides were relaxed in r²SCAN+rVV10 before its lowest atoms were held. For this record DFT relaxed all but the 24 held atoms of the slab's 96 (La₂₄Cl₇₂), in a periodic cell of 14.92 by 15.09 Å at 60° (1.96 nm²) that is 32.5 Å high.", "dft": "Plane-wave PAW DFT in our DFT code, with a cutoff of 570 eV (around which the plane waves fade out), the Γ point alone, Gaussian smearing of 0.02 eV and a dipole correction. Each gas is one molecule in a box, at the same cutoff. Structures were converged on r²SCAN+rVV10's own forces, to 0.03 eV/Å unless a doubt says otherwise, by our optimiser, in which a learned potential only chooses the next point. Each energy is then a single point with a search for lower electronic states, magnetic ones included. The values in HSE06-D3(BJ), rev-vdW-DF2, RPBE and ωB97M-V are such single points on r²SCAN+rVV10's structures, and not those methods' own minima or saddles. RPBE has no dispersion term, so can put a state that dispersion binds, as it does a large adsorbed molecule, far too high.", "search": "Each changed surface was searched with the potential PET-MAD-S 1.6, learned from r²SCAN without spin, with D3(BJ) added, in 144 to 480 relaxations from random starts, short hot dynamics, ligands placed anew and hops of anions. Only forms in which every ligand is whole and bonded to the reacting atom, and no other metal atom has moved by over 1.6 Å, were counted. Those counts include a deeper search, from new starts and with more moves of anions, for the surface without its La atom and 3 Cl. The vacancy was also searched without the limit on moves, which gained 0.1 eV at most. Molecules' shapes and spins were searched with the learned potential OrbMol-v2. DFT relaxed the lowest one or few of each, and its own lowest is given. A lower form may exist.", "crystal": "The bulk crystal is LaCl₃ in the space group P6_3/m, relaxed in r²SCAN+rVV10, with a 4×4×5 mesh of k-points."}, "known_errors": ["This sort missed our check against the temperatures at which chlorosilanes and TiCl₄ begin to etch fluoride powders, which tests only an order. Over 17 cases, the energy of an atom's whole removal from one flat face in r²SCAN+rVV10 put 28 of 38 like pairs (74%) in the measured order, where the mark was 75% and chance gives 50%. Those cases rest on seven slabs, and no other ligand or sort of surface was tested.", "A search with twice the effort and another seed led DFT to a form of one of the changed surfaces over 0.1 eV lower in 11 of 46 repeated cases (by up to 1.33 eV). Those repeats were made without any deeper search. On halides, slabs with 1.5 to 2.1 times the atoms changed 12 cases' energies by 0.076 eV on average (2.1% of their mean size), and by at most 0.22. VASP, on the same structures and where it found the same total moments, changed 26 cases' energies by 0.035 eV on average (1.3% of their mean size), and by at most 0.18. A finer k-mesh changed 24 cases' energies by 0.007 eV on average (0.2% of their mean size), and by at most 0.08.", "With two or more ligands on the atom, one search alone can miss a far lower form. ", "Molecules and crystals passed our check of the changes between like cases, against measured or tabulated enthalpies, which include the vibrations that these energies lack. r²SCAN+rVV10's mean errors, with their shares of the enthalpies' mean size, were 0.17 eV (5%) for 19 sublimations of halides, 0.10 eV (9%) for 13 gaseous dimers and adducts, 0.31 eV (33%) for 9 gas reactions that each exchange two to four F for Cl (half of it from InF₃ alone) and 0.33 eV (35%) for 4 reactions that form gaseous acetylacetonates. In the first two groups its values mostly lie above the enthalpies. On r²SCAN+rVV10's structures the four shares were 4, 8, 50 and 52% in HSE06-D3(BJ); 11, 10, 39 and 46% in rev-vdW-DF2; 43, 42, 41 and 53% in RPBE; 4, 5, 35 and 24% in ωB97M-V.", "Energies are electronic ones, extrapolated to no smearing, with no zero-point, thermal or entropy terms and no spin–orbit coupling. They hold for this slab and coverage, and the slab's size wasn't varied for this case.", "These are differences between minima. No barrier was calculated, nor any decomposition of the ligands, and each gas is the one written molecule, though some would condense or form larger ones."], "values": [{"quantity": "energy to take up the last ligand from its acid", "definition": "[the starting surface] + NH₃ → [the surface with 1 NH₂ on its La atom and 1 Cl fewer] + HCl", "eV": {"r²SCAN+rVV10": 1.25, "HSE06-D3(BJ)": 1.27, "rev-vdW-DF2": 1.19, "RPBE": 1.17, "ωB97M-V": 1.24}, "agreement": "The 4 methods with dispersion agree on the sign, and span 0.08 eV, or 6% of r²SCAN+rVV10's value. RPBE, without dispersion, has the same sign as r²SCAN+rVV10."}, {"quantity": "energy for the atom to leave with its ligands", "definition": "[the surface with 1 NH₂ on its La atom and 1 Cl fewer] → [the surface without its La atom and 3 Cl] + LaCl₂(NH₂)", "eV": {"r²SCAN+rVV10": 5.07, "HSE06-D3(BJ)": 5.19, "rev-vdW-DF2": 4.62, "RPBE": 2.35, "ωB97M-V": 5.53}, "agreement": "The 4 methods with dispersion agree on the sign, and span 0.91 eV, or 18% of r²SCAN+rVV10's value. RPBE, without dispersion, has the same sign as r²SCAN+rVV10."}, {"quantity": "energy for the atom to leave as its plain halide", "definition": "[the starting surface] → [the surface without its La atom and 3 Cl] + LaCl₃", "eV": {"r²SCAN+rVV10": 4.93, "HSE06-D3(BJ)": 5.1, "rev-vdW-DF2": 4.51, "RPBE": 2.21, "ωB97M-V": 5.44}, "agreement": "The 4 methods with dispersion agree on the sign, and span 0.93 eV, or 19% of r²SCAN+rVV10's value. RPBE, without dispersion, has the same sign as r²SCAN+rVV10."}, {"quantity": "energy of the whole removal from this site", "definition": "[the starting surface] + NH₃ → [the surface without its La atom and 3 Cl] + LaCl₂(NH₂) + HCl", "eV": {"r²SCAN+rVV10": 6.31, "HSE06-D3(BJ)": 6.46, "rev-vdW-DF2": 5.8, "RPBE": 3.52, "ωB97M-V": 6.77}, "agreement": "The 4 methods with dispersion agree on the sign, and span 0.97 eV, or 15% of r²SCAN+rVV10's value. RPBE, without dispersion, has the same sign as r²SCAN+rVV10."}, {"quantity": "energy of the whole removal from the bulk crystal", "definition": "[one La atom's share of the bulk crystal] + NH₃ → LaCl₂(NH₂) + HCl", "eV": {"r²SCAN+rVV10": 4.88, "HSE06-D3(BJ)": 5.01, "rev-vdW-DF2": 4.48, "RPBE": 2.8, "ωB97M-V": 5.13}, "agreement": "The 4 methods with dispersion agree on the sign, and span 0.65 eV, or 13% of r²SCAN+rVV10's value. RPBE, without dispersion, has the same sign as r²SCAN+rVV10."}], "states": {"about": "All of these are r²SCAN+rVV10's, unless a key names another method. An atom's number is its place in the cell, and a bonded neighbour is any atom within about 1.3 times the sum of the covalent radii. A slab's gap and edges are those of the whole thin slab at its k-points, surface states and underside included, so they aren't the material's own. Where a molecule has no bound empty level, its LUMO is a state of its box. The dipole is the whole cell's, and is positive where its positive end is on top. Numbers differ from state to state. Positions are those of the reacting atom, its ligands and their bonded neighbours, or of the atoms around a vacancy, with the vacuum along +z.", "each": [{"state": "the starting surface", "formula": "La₂₄Cl₇₂", "bonded_neighbours_Å": {"La22": "8 Cl at 2.87 to 3.00"}, "bonds_that_tie_it_to_the_surface_Å": {"La22": [2.87, 2.87, 2.89, 2.93, 2.95, 2.95, 3.0, 3.0]}, "bader_charges_e": {"La22": 2.14}, "gap_eV": {"r²SCAN+rVV10": 4.34, "HSE06-D3(BJ)": 5.71}, "band_edges_from_the_vacuum_eV": {"r²SCAN+rVV10": {"highest_filled": -8.01, "lowest_empty": -3.68}, "HSE06-D3(BJ)": {"highest_filled": -8.57, "lowest_empty": -2.87}}, "dipole_e_Å": -0.01, "positions_Å": "La22 11.19 1.09 16.20; Cl56 10.42 -1.09 14.37; Cl57 13.23 -1.09 16.48; Cl65 12.98 1.09 13.88; Cl75 10.42 3.28 14.37; Cl76 13.23 3.28 16.48; Cl77 8.31 1.09 15.90; Cl85 10.32 -1.09 17.85; Cl89 10.31 3.28 17.85"}, {"state": "the surface with 1 NH₂ on its La atom and 1 Cl fewer", "formula": "La₂₄NH₂Cl₇₁", "other_starts_relaxed_by_dft_lie_higher_by_eV": [0.37, 0.37, 0.46], "bonded_neighbours_Å": {"La22": "N96 2.54, Cl77 2.89, Cl88 2.91, Cl56 2.94, Cl65 2.94, Cl57 2.99, Cl75 3.00, Cl76 3.07"}, "bonds_that_tie_it_to_the_surface_Å": {"La22": [2.89, 2.91, 2.94, 2.94, 2.99, 3.0, 3.07]}, "ligands'_bonds_to_metal_atoms_Å": ["NH₂: N96–La14 2.54, N96–La22 2.54"], "rise_from_its_starting_place_Å": -0.01, "bader_charges_e": {"La22": 2.14, "N96": -1.32, "sum over the ligands": -0.63}, "gap_eV": {"r²SCAN+rVV10": 4.02, "HSE06-D3(BJ)": 5.48}, "band_edges_from_the_vacuum_eV": {"r²SCAN+rVV10": {"highest_filled": -7.43, "lowest_empty": -3.41}, "HSE06-D3(BJ)": {"highest_filled": -8.07, "lowest_empty": -2.59}}, "dipole_e_Å": 0.28, "positions_Å": "La14 11.18 -3.19 16.19; La22 11.18 1.00 16.19; Cl56 10.42 -1.09 14.27; Cl57 13.29 -1.09 16.53; Cl65 13.01 1.07 13.89; Cl75 10.41 3.26 14.37; Cl76 13.24 3.27 16.47; Cl77 8.30 1.04 15.91; Cl88 10.32 3.22 17.85; N96 10.50 -1.09 17.45; H97 9.50 -1.09 17.68; H98 10.97 -1.09 18.36"}, {"state": "NH₃", "formula": "NH₃", "bonded_neighbours_Å": {"H1": "N2 1.01"}, "bader_charges_e": {"H1": 0.35, "N2": -1.05}}, {"state": "HCl", "formula": "HCl", "bonded_neighbours_Å": {"H1": "Cl2 1.28"}, "bader_charges_e": {"H1": 0.29, "Cl2": -0.29}}, {"state": "the surface without its La atom and 3 Cl", "formula": "La₂₃Cl₆₉", "other_starts_relaxed_by_dft_lie_higher_by_eV": [0.01, 0.19, 0.56], "bonded_neighbours_Å": {"Cl55": "La13 2.77, La14 2.88", "Cl73": "La21 2.77, La20 2.88", "Cl63": "La17 2.80, La16 2.80", "Cl85": "La20 2.76, La16 2.98", "Cl81": "La14 2.76, La17 2.98", "La14": "Cl81 2.76, Cl54 2.85, Cl55 2.88, Cl59 2.89, Cl82 2.90, Cl56 2.90, Cl76 2.94", "La20": "Cl85 2.76, Cl61 2.85, Cl73 2.88, Cl84 2.89, Cl68 2.89, Cl70 2.90, Cl69 2.93", "La16": "9 Cl at 2.80 to 3.09"}, "gap_eV": {"r²SCAN+rVV10": 4.16, "HSE06-D3(BJ)": 5.48}, "dipole_e_Å": 0.16, "positions_Å": "La14 18.58 9.74 15.98; La16 22.20 16.32 14.21; La20 18.58 18.67 15.98; Cl55 17.50 12.23 15.02; Cl63 20.38 14.20 14.05; Cl73 17.50 16.18 15.02; Cl81 20.50 11.62 16.61; Cl85 20.50 16.79 16.61"}, {"state": "LaCl₂(NH₂)", "formula": "LaNH₂Cl₂", "bonded_neighbours_Å": {"La1": "N4 2.22, Cl3 2.62, Cl2 2.62"}, "bader_charges_e": {"La1": 2.07, "Cl2": -0.73, "Cl3": -0.73, "N4": -1.33}, "homo_lumo_gap_eV": {"r²SCAN+rVV10": 4.32, "HSE06-D3(BJ)": 4.86}, "positions_Å": "La1 7.39 8.48 8.15; Cl2 7.49 6.33 9.64; Cl3 6.10 10.69 8.70; N4 9.16 8.75 6.84; H5 9.90 8.08 6.67; H6 9.42 9.60 6.35"}, {"state": "LaCl₃", "formula": "LaCl₃", "bonded_neighbours_Å": {"La1": "Cl3 2.58, Cl4 2.58, Cl2 2.58"}, "bader_charges_e": {"La1": 2.07, "Cl4": -0.69}}]}, "run_times": ["r²SCAN+rVV10 relaxation in our DFT code, with the learned potential PET-MAD choosing the steps, 13 runs (92 to 98 atoms): 38 to 253 s each on 16 vCPUs (AMD EPYC, Intel Xeon).", "r²SCAN+rVV10 single point in our DFT code, with a search for lower electronic states, 13 runs (92 to 98 atoms): 76 to 268 s each on 16 vCPUs (AMD EPYC, Intel Xeon).", "search for low forms with the learned potential PET-MAD and D3(BJ), 5 runs (92 to 98 atoms): 737 to 2,035 s each on 16 vCPUs (AMD EPYC, Intel Xeon).", "search for low forms with the learned potential PET-MAD and D3(BJ) (96 atoms): 1,406 s on 32 vCPUs (AMD EPYC).", "rev-vdW-DF2 single point in our DFT code, with a search for lower electronic states, 4 runs (92 to 98 atoms): 58 to 134 s each on 16 vCPUs (AMD EPYC, Intel Xeon).", "RPBE single point in our DFT code, with a search for lower electronic states, 4 runs (92 to 98 atoms): 40 to 83 s each on 16 vCPUs (AMD EPYC).", "HSE06-D3(BJ) single point in our DFT code, with a search for lower electronic states, 3 runs (92 to 96 atoms): 18 to 22 s each on one H200.", "ωB97M-V single point in our DFT code, with a search for lower electronic states, 2 runs (96 to 98 atoms): 46 to 64 s each on one H100.", "HSE06-D3(BJ) single point in our DFT code, with a search for lower electronic states (98 atoms): 20 s on one H100.", "search for a molecule's low forms with the learned potential OrbMol-v2, 4 runs (2 to 6 atoms): 9 to 19 s each on 8 vCPUs (AMD EPYC).", "r²SCAN+rVV10 relaxation of a molecule in our DFT code, with the learned potential OrbMol-v2 choosing the steps, 4 runs (2 to 6 atoms): 13 to 28 s each on 16 vCPUs (AMD EPYC, Intel Xeon).", "r²SCAN+rVV10 single point of a molecule in our DFT code, with a search for lower electronic states, 4 runs (2 to 6 atoms): 37 to 81 s each on 8 vCPUs (AMD EPYC, Intel Xeon).", "rev-vdW-DF2 single point of a molecule in our DFT code, with a search for lower electronic states, 4 runs (2 to 6 atoms): 21 to 52 s each on 8 vCPUs (AMD EPYC, Intel Xeon).", "RPBE single point of a molecule in our DFT code, with a search for lower electronic states, 4 runs (2 to 6 atoms): 9 to 29 s each on 8 vCPUs (AMD EPYC, Intel Xeon).", "HSE06-D3(BJ) single point of a molecule in our DFT code, with a search for lower electronic states, 4 runs (2 to 6 atoms): 17 to 67 s each on 8 vCPUs (AMD EPYC, Intel Xeon).", "ωB97M-V single point of a molecule in our DFT code, with a search for lower electronic states, 3 runs (2 to 4 atoms): 60 to 191 s each on 8 vCPUs (AMD EPYC, Intel Xeon).", "ωB97M-V single point in our DFT code, with a search for lower electronic states, 2 runs (92 atoms): 45 to 48 s each on one H200.", "a run of our DFT code that needed more memory (6 atoms): 84 s on 8 vCPUs (AMD EPYC 9755).", "ωB97M-V single point of a molecule in our DFT code, with a search for lower electronic states (6 atoms): 24 s on one H100.", "r²SCAN+rVV10 single point of the bulk crystal in our DFT code, with a search for lower electronic states (8 atoms): 7 s on 16 vCPUs (AMD EPYC).", "rev-vdW-DF2 single point of the bulk crystal in our DFT code, with a search for lower electronic states (8 atoms): 5 s on 16 vCPUs (AMD EPYC).", "RPBE single point of the bulk crystal in our DFT code, with a search for lower electronic states (8 atoms): 5 s on 16 vCPUs (AMD EPYC).", "HSE06-D3(BJ) single point of the bulk crystal in our DFT code, with a search for lower electronic states (8 atoms): 97 s on 16 vCPUs (AMD EPYC).", "ωB97M-V single point of the bulk crystal in our DFT code, with a search for lower electronic states (8 atoms): 18 s on one H200."]}